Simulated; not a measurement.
{"formula": "K2MnS2", "space_group": "Ibam", "property": "refractive index and optical absorption", "method": {"name": "r²SCAN+rVV10 by independent particles, moved to HSE06's gap, without excitons, local fields, phonons or spin–orbit coupling", "program": "dft", "known_error": "We have no test on magnets, and in our tests on 54 other crystals with direct gaps over 1.2 eV, it missed the refractive index measured below the gap by 3% on average."}, "notes": ["In a magnet one shift for all transitions is crude, and those within an ion's own shell, which colour many such crystals, are missing.", "The onsets share the error of HSE06's gap. In our tests on eight chalcogenides of divalent manganese, HSE06 missed the measured gap by 0.3 eV on average, and was about 1 eV too narrow in the one oxide.", "The remaining notes are on the crystal's structure and ground state.", "Without a U, the gap in r²SCAN+rVV10 of a compound with moments on an open d shell can be several times too narrow.", "r²SCAN+rVV10 can choose the wrong magnetic order, or give one to a crystal that really has none."], "structure": {"cell": {"a": 6.86, "b": 12.575, "c": 6.055}, "sites": [["K", "8j", 0.1564, 0.3527, 0], ["Mn", "4a", 0, 0, 0.25], ["S", "8j", 0.195, 0.1035, 0]], "relaxed_in": "r²SCAN+rVV10", "starting_structure": "a measured one from the Crystallography Open Database"}, "values": {"refractive_index_at_long_wavelengths": 1.96, "electronic_permittivity": 3.85, "refractive_index_at_589_nm": 2.04, "refractive_index_at_589_nm_by_polarisation": {"along a": 2.01, "along b": 1.98, "along c": 2.13}, "birefringence_at_long_wavelengths": 0.116, "birefringence_at_589_nm": 0.142, "abbe_number": 16, "onset_of_direct_absorption_at_1_per_μm_eV": 3.86, "onset_above_band_gap_eV": 0.21, "onset_of_direct_absorption_at_10_per_μm_eV": 4.06, "direct_absorption_at_589_nm_per_μm": 0, "efficiency_of_an_ideal_solar_cell_0.5_μm_thick_by_direct_absorption_percent": 0.2}, "ground_state": {"method": "r²SCAN+rVV10", "program": "dft", "energy_above_hull_meV_per_atom": 0, "magnetic_order": "antiferromagnetic"}, "notes_on_the_results": {"notes": ["Every transition is moved up by 0.85 eV, which makes the least direct gap 3.78 eV, as in HSE06. The band gap in HSE06 is 3.64 eV, and without phonons nothing is absorbed between the two.", "The transition across r²SCAN+rVV10's least direct gap, at Γ, is weak: its Kane energy 2|p|²/m is 0.83 eV, as a mean over polarisations (0.00 along a, 2.5 along b and 0.00 along c). The first transition at that point whose mean Kane energy is 1 eV or more lies 0.09 eV higher.", "Some polarisation reaches 1 per μm at 3.79 eV, and at 4.06 eV all of them do, a spread of 0.27 eV. By axis, it is first reached at 3.87 eV along a, 3.79 eV along b and 4.06 eV along c.", "Up to 11 eV, the mean ε₂, smoothed, has 5 peaks, of which the lowest in energy and the most prominent are 3.5 at 4.3 eV, 4.0 at 4.9 eV, 4.1 at 6.0 eV and 4.8 at 7.2 eV."]}, "run_times": {"this_property": ["HSE06 single point with band energies (10 atoms, 32 k-points, bands at 5 k-points, spin-polarised): 51 s on 16 vCPUs (AMD EPYC).", "r²SCAN+rVV10 single point with independent-particle optics, 2 runs (10 atoms, 147 k-points, spin-polarised): 31 s (1 k-point for the optics, 31 empty bands) and 2.3 min (58 empty bands) on 16 vCPUs (AMD EPYC).", "Together these used 58 vCPU-minutes."]}}